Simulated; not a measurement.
{"formula": "CrOCl", "space_group": "Pmmn", "property": "electronic permittivity and Born charges", "method": {"name": "HSE06 perturbation theory, with the ions held, on the structure from r²SCAN+U+rVV10 (U = 1 eV on Cr), in its magnetic order", "program": "dft", "known_error": "In our tests of HSE06 on 15 magnetic insulators, beside four in which it gave no value or didn't finish, the electronic permittivity was typically 6% from the measured one, and no crystal's mean error was much over 10%, except in two compounds of Eu, whose values were 20 and 51% too high, but no tested crystal was made of layers or chains."}, "notes": ["The indices and the reflectance, at normal incidence, hold well below the gap and above the vibrations, and the polarisability is by Clausius and Mossotti's relation. A single permittivity is a mean over directions, and the single index and the reflectance follow from the mean electronic permittivity. The principal indices are listed lowest first, and the birefringence is their spread.", "Tensors have x along a and y in the plane of a and b, and a Born tensor is that of the atom at its site's listed position, with a row for each direction of the field.", "The structure's stability wasn't tested in HSE06.", "The remaining notes are on the crystal's structure and ground state.", "In our tests on oxides, the gap in r²SCAN with a U missed measured ones by 0.5 eV on average, and was about as often too wide as too narrow.", "r²SCAN+U+rVV10 can choose the wrong magnetic order, or give one to a crystal that really has none."], "caution": "The crystal's structure or ground state is in some doubt; see the notes after the results.", "structure": {"origin_choice": 2, "cell": {"a": 3.19, "b": 3.858, "c": 7.706}, "sites": [["Cr", "2a", 0.25, 0.25, 0.1091], ["O", "2b", 0.25, 0.75, 0.0538], ["Cl", "2b", 0.25, 0.75, 0.6713]], "relaxed_in": "r²SCAN+U+rVV10 (U = 1 eV on Cr)", "starting_structure": "a calculated one from the Materials Project"}, "values": {"electronic_permittivity": 4.04, "refractive_index": 2.01, "principal_refractive_indices": [1.872, 1.988, 2.162], "birefringence": 0.289, "reflectance_below_the_gap": 0.113, "electronic_polarisability_Å3_per_formula_unit": 5.7, "electronic_permittivity_tensor": [[4.67, 0, 0], [0, 3.95, 0], [0, 0, 3.51]], "born_charges_e": [{"site": "Cr", "mean": 2.99, "tensor": [[3.68, 0, 0], [0, 3.33, 0], [0, 0, 1.97]]}, {"site": "O", "mean": -2.14, "tensor": [[-2.23, 0, 0], [0, -3.1, 0], [0, 0, -1.08]]}, {"site": "Cl", "mean": -0.86, "tensor": [[-1.45, 0, 0], [0, -0.23, 0], [0, 0, -0.88]]}]}, "ground_state": {"method": "r²SCAN+U+rVV10", "program": "dft", "energy_above_hull_meV_per_atom": 24, "magnetic_order": "ferromagnetic", "kind_of_order_is_decided_in_this_method": false}, "notes_on_the_results": {"notes": ["Light that passes straight through the layers has indices of 1.988 and 2.162, which differ by 0.174.", "The remaining notes are on the crystal's structure and ground state.", "The magnetic order is undecided, since the lowest states are too close to rank with confidence.", "The gap depends on the order: in r²SCAN+U+rVV10 and on the same k-points, another state, with opposed spins and no net moment, has a gap that is 0.10 eV wider."]}, "run_times": {"this_property": ["HSE06 single point (6 atoms, 48 k-points, spin-polarised): 12 s on 16 vCPUs (Intel Xeon).", "HSE06 DFPT permittivity and Born charges with their ground state (6 atoms, 48 k-points, further k-points of its own for the field's response, spin-polarised): 2.0 min on 16 vCPUs (AMD EPYC).", "Together these used 35 vCPU-minutes."]}}